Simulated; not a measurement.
{"material": "HfO2 with In on 6.25% of the cation sites and Nb on 6.25% of the cation sites, stress-free", "wanted": "its permittivity, stiffness and piezoelectric constants", "series": ["Fluorite oxides with 2 In on cation sites and 2 Nb on cation sites, in a cell of 32 formula units, stress-free: the host changes", "HfO2 with 2 X on cation sites and 2 Nb on cation sites, in a cell of 32 formula units, stress-free: the element X changes", "HfO2 with n In on cation sites and n Nb on cation sites, in a cell of 32 formula units, stress-free: the number n changes"], "method": "Plane-wave PAW DFT in our DFT code, at 0 K, in a neutral periodic cell of 32 formula units, Hf28In2Nb2O64, with a smooth cutoff centred at 570 eV (510 in HSE06). Structures were searched with the learned potential PET-MAD, and relaxed on the forces of r²SCAN+rVV10. The cations are in one fixed quasi-random arrangement. The search for the tetragonal phase leans against forms in which Hf and Zr lose their eighth bond, so such a form can lie lower. The cell's edges are relaxed and its angles held, but for the monoclinic one. Values in r²SCAN, PBEsol, LDA and HSE06 are each relaxed again in that functional, on its own lattice. Gaps are between the last filled and the first empty level on four k-points that include Γ, after a search for lower electronic states. Optical permittivities and Born charges are by perturbation theory, on k-points that our DFT code refines. The ions' harmonic response, the stiffness and the Berry phases are by finite differences on the k-point (¼, ¼, ¼), and in HSE06 on those four points.", "definitions": "Permittivities are relative and at fixed strain, stiffnesses are at fixed field, and piezoelectric constants are the proper ones. All are those of one domain, with no part from moving walls, hopping defects or a change of phase. Axes 1, 2 and 3 are x, y and z, which lie along or near each cell's a, b and c. In the polar phase a is the long axis, and c points along the polarisation as counted from the fluorite structure. The tetragonal phase has a cell like the fluorite's, and its fourfold axis is that of its largest shift, which is usually a. d33f is along c, with the plane across it clamped. A mean is a third of the trace. The effective polar frequency is that at which one vibration with all the Born charges' strength would give the ions' part of the permittivity. The shifts are means along axis 3, for a field or a strain along it, and linearity is tested only there. Coordinations are Hoppe's effective ones.", "known_errors": ["Mean errors of r²SCAN+rVV10 against measurements at room temperature, with marks that were set beforehand: monoclinic and polar fluorites' static permittivity, 17% on 4 values (mark 25%); bulk yttria-stabilised zirconia's static permittivity, 21% on 4 values (mark 20%) and 44% on 1 change with doping, which misses; doped tetragonal and cubic films' static permittivity, 41% on 6 values (mark 25%), which misses; yttria-stabilised zirconia's optical permittivity, 9% on 1 value (mark 10%).", "For HfO2 and its alloys alone, the sizes were off by these amounts: static permittivity −31 to +145% (8 values).", "For ZrO2 and its alloys alone, the sizes were off by these amounts: static permittivity −11 to +27% (6 values); optical permittivity +9% (1 value).", "Laboratories differ by up to about half on these permittivities. Stiffnesses, piezoelectric constants, strained films and uncompensated vacancies weren't checked against measurements.", "Against denser k-meshes, in one or two doped cells, the semilocal permittivities, stiffnesses and e33 moved by 0.2% at most, and the shears' e by under 2%, but the one k-point splits tetragonal HfO2's two equal principal values by up to 6%.", "In 16 polar cells VASP, along our DFT code's patterns of shifts, differed on average by 2.9% in the ions' part of ε33, 3.7% in e33 and 0.6% in C33.", "In 3 doped hafnias, the standard deviation between two or three quasi-random arrangements was 0 to 2% in the monoclinic phase's mean static permittivity, 1 to 5% in the polar one's, 18 to 39% in the tetragonal one's and 7 to 43% in e33.", "In 5 doped zirconias, the standard deviation between two or three quasi-random arrangements was 0 to 1% in the monoclinic phase's mean static permittivity, 1 to 10% in the polar one's, 2 to 7% in the tetragonal one's and 3 to 32% in e33."], "doubts": ["Some of these results are doubtful; see the notes after them."], "phases": {"polar orthorhombic (Pca2₁)": {"mean_static_permittivity": {"r²SCAN+rVV10": 21.8, "r²SCAN": 22.6, "PBEsol": 23.3, "LDA": 21.9, "HSE06": 21.9}, "static_permittivity_11_22_33": {"r²SCAN+rVV10": [19.4, 23.7, 22.3], "r²SCAN": [19.9, 24.8, 23.2], "PBEsol": [20.7, 25.7, 23.3], "LDA": [19.7, 24.3, 21.8], "HSE06": [19.1, 23.9, 22.7]}, "mean_optical_permittivity": {"r²SCAN+rVV10": 4.84, "r²SCAN": 4.81, "PBEsol": 5.27, "LDA": 5.28, "HSE06": 4.5}, "e33_C_per_m2": {"r²SCAN+rVV10": -1.43, "r²SCAN": -1.34, "PBEsol": -1.38, "LDA": -1.49, "HSE06": -1.38}, "e31_C_per_m2": {"r²SCAN+rVV10": -1.87, "r²SCAN": -2.23, "PBEsol": -1.86, "LDA": -1.52, "HSE06": -2.35}, "e32_C_per_m2": {"r²SCAN+rVV10": -1.49, "r²SCAN": -1.53, "PBEsol": -1.44, "LDA": -1.37, "HSE06": -1.51}, "e15_C_per_m2": {"r²SCAN+rVV10": -0.27, "r²SCAN": -0.34, "PBEsol": -0.26, "LDA": -0.19, "HSE06": -0.37}, "e24_C_per_m2": {"r²SCAN+rVV10": 0.66, "r²SCAN": 0.65, "PBEsol": 0.7, "LDA": 0.72, "HSE06": 0.57}, "d33_pm_per_V": {"r²SCAN+rVV10": -2.0, "r²SCAN": -1.6, "PBEsol": -2.0, "LDA": -2.5, "HSE06": -1.7}, "d31_pm_per_V": {"r²SCAN+rVV10": -3.6, "r²SCAN": -5.3, "PBEsol": -3.9, "LDA": -2.3, "HSE06": -6.0}, "d32_pm_per_V": {"r²SCAN+rVV10": -1.6, "r²SCAN": -1.5, "PBEsol": -1.6, "LDA": -1.6, "HSE06": -1.2}, "d15_pm_per_V": {"r²SCAN+rVV10": -2.9, "r²SCAN": -4.0, "PBEsol": -3.1, "LDA": -2.0, "HSE06": -4.4}, "d24_pm_per_V": {"r²SCAN+rVV10": 6.9, "r²SCAN": 7.0, "PBEsol": 8.0, "LDA": 7.8, "HSE06": 5.9}, "d33f_pm_per_V": {"r²SCAN+rVV10": -3.62, "r²SCAN": -3.38, "PBEsol": -3.64, "LDA": -3.81, "HSE06": -3.44}, "C11_C22_C33_GPa": {"r²SCAN+rVV10": [385, 407, 396], "r²SCAN": [354, 404, 397], "PBEsol": [365, 387, 378], "LDA": [409, 408, 392], "HSE06": [340, 410, 402]}, "C23_C13_C12_GPa": {"r²SCAN+rVV10": [133, 111, 150], "r²SCAN": [131, 100, 136], "PBEsol": [130, 110, 145], "LDA": [140, 128, 166], "HSE06": [131, 93, 132]}, "C44_C55_C66_GPa": {"r²SCAN+rVV10": [95, 94, 135], "r²SCAN": [93, 87, 129], "PBEsol": [88, 86, 126], "LDA": [93, 96, 137], "HSE06": [95, 84, 127]}, "Hill_bulk_and_shear_moduli_GPa": {"r²SCAN+rVV10": [219, 116], "r²SCAN": [209, 112], "PBEsol": [211, 108], "LDA": [230, 115], "HSE06": [206, 112]}, "gap_eV": {"r²SCAN+rVV10": 3.55, "r²SCAN": 3.55, "PBEsol": 3.12, "LDA": 3.15, "HSE06": 4.76}, "lattice_constants_A": {"r²SCAN+rVV10": [5.234, 5.013, 5.046], "r²SCAN": [5.252, 5.025, 5.062], "PBEsol": [5.232, 5.014, 5.045], "LDA": [5.184, 4.974, 5.0], "HSE06": [5.25, 5.027, 5.062]}, "what_explains_them_in_r²SCAN+rVV10": {"volume_per_cation_site_A3": 33.1, "density_g_per_cm3": 10.093, "by_element": {"In": {"coordination": 6.6, "bond_A": 2.192, "bader_charge_e": 2.03, "mean_born_charge_e": 3.67, "shift_against_O_pm_per_MV_per_cm": 0.75, "shift_against_O_pm_per_percent_of_strain": -1.4}, "Hf": {"coordination": 6.8, "bond_A": 2.13, "bader_charge_e": 2.73, "mean_born_charge_e": 5.23, "shift_against_O_pm_per_MV_per_cm": 0.7, "shift_against_O_pm_per_percent_of_strain": -1.04}, "Nb": {"coordination": 6.5, "bond_A": 2.044, "bader_charge_e": 2.88, "mean_born_charge_e": 6.16, "shift_against_O_pm_per_MV_per_cm": 0.69, "shift_against_O_pm_per_percent_of_strain": -0.84}, "O": {"coordination": 3.4, "bond_A": 2.125, "bader_charge_e": -1.35, "mean_born_charge_e": -2.59}}, "largest_shear_stress_that_the_held_shape_leaves_GPa": 0.2, "anions'_mean_polar_shift_A": 0.286, "effective_polar_frequency_per_cm": 307, "ions'_part_of_the_permittivity_33": {"linear": 17.5, "between fields of ±1 MV/cm": 17.5}, "with_the_ions_clamped": {"e33_C_per_m2": 0.62, "C33_GPa": 449}, "ions'_part_of_e33_C_per_m2": {"linear": -2.05, "between strains of ±0.5%": -2.05}}}, "tetragonal (P4₂/nmc)": {"mean_static_permittivity": {"r²SCAN+rVV10": 37.7, "r²SCAN": 38.8, "PBEsol": 39.1, "LDA": 36.0, "HSE06": 35.7}, "static_permittivity's_principal_values": {"r²SCAN+rVV10": [17.9, 44.7, 50.4], "r²SCAN": [17.8, 44.5, 54.1], "PBEsol": [19.1, 44.1, 54.1], "LDA": [19.2, 41.6, 47.1], "HSE06": [17.8, 39.9, 49.3]}, "mean_optical_permittivity": {"r²SCAN+rVV10": 4.8, "r²SCAN": 4.77, "PBEsol": 5.23, "LDA": 5.26, "HSE06": 4.47}, "Hill_bulk_and_shear_moduli_GPa": {"r²SCAN+rVV10": [204, 62]}, "gap_eV": {"r²SCAN+rVV10": 3.59, "r²SCAN": 3.61, "PBEsol": 3.15, "LDA": 3.12, "HSE06": 4.82}, "lattice_constants_A": {"r²SCAN+rVV10": [5.199, 5.065, 5.058], "r²SCAN": [5.223, 5.077, 5.072], "PBEsol": [5.194, 5.065, 5.061], "LDA": [5.134, 5.022, 5.02], "HSE06": [5.217, 5.077, 5.073]}, "share_of_Hf_and_Zr_with_eight_bonds_of_those_that_vacancies_allow": {"r²SCAN+rVV10": 0.54, "r²SCAN": 0.54, "PBEsol": 0.54, "LDA": 0.54, "HSE06": 0.54}, "what_explains_them_in_r²SCAN+rVV10": {"volume_per_cation_site_A3": 33.3, "density_g_per_cm3": 10.03, "by_element": {"In": {"coordination": 5.8, "bond_A": 2.16, "bader_charge_e": 2.02, "mean_born_charge_e": 3.58, "shift_against_O_pm_per_MV_per_cm": 2.19}, "Hf": {"coordination": 6.6, "bond_A": 2.133, "bader_charge_e": 2.74, "mean_born_charge_e": 5.26, "shift_against_O_pm_per_MV_per_cm": 1.8}, "Nb": {"coordination": 4.8, "bond_A": 1.949, "bader_charge_e": 2.85, "mean_born_charge_e": 6.06, "shift_against_O_pm_per_MV_per_cm": 2.09}, "O": {"coordination": 3.2, "bond_A": 2.121, "bader_charge_e": -1.35, "mean_born_charge_e": -2.6}}, "largest_shear_stress_that_the_held_shape_leaves_GPa": 0.3, "anions'_mean_tetragonal_shift_along_a_b_c_A": [0.3, 0.04, 0.01], "effective_polar_frequency_per_cm": 220, "ions'_part_of_the_permittivity_33": {"linear": 43.8, "between fields of ±1 MV/cm": 44.8}}}, "monoclinic (P2₁/c)": {"mean_static_permittivity": {"r²SCAN+rVV10": 18.3, "r²SCAN": 18.7, "PBEsol": 19.3, "LDA": 18.3, "HSE06": 18.1}, "static_permittivity's_principal_values": {"r²SCAN+rVV10": [14.8, 19.2, 20.7], "r²SCAN": [15.2, 19.6, 21.2], "PBEsol": [15.6, 20.2, 22.1], "LDA": [14.8, 19.2, 21.0], "HSE06": [14.9, 18.9, 20.5]}, "mean_optical_permittivity": {"r²SCAN+rVV10": 4.69, "r²SCAN": 4.65, "PBEsol": 5.08, "LDA": 5.11, "HSE06": 4.35}, "Hill_bulk_and_shear_moduli_GPa": {"r²SCAN+rVV10": [184, 99]}, "gap_eV": {"r²SCAN+rVV10": 3.49, "r²SCAN": 3.46, "PBEsol": 3.05, "LDA": 3.09, "HSE06": 4.65}, "lattice_constants_A": {"r²SCAN+rVV10": [5.258, 5.087, 5.182], "r²SCAN": [5.295, 5.111, 5.178], "PBEsol": [5.272, 5.095, 5.173], "LDA": [5.212, 5.045, 5.141], "HSE06": [5.304, 5.122, 5.167]}, "what_explains_them_in_r²SCAN+rVV10": {"angles_deg": [90.0, 90.0, 99.1], "volume_per_cation_site_A3": 34.21, "density_g_per_cm3": 9.765, "by_element": {"In": {"coordination": 6.5, "bond_A": 2.186, "bader_charge_e": 2.04, "mean_born_charge_e": 3.67, "shift_against_O_pm_per_MV_per_cm": 0.54}, "Hf": {"coordination": 6.7, "bond_A": 2.125, "bader_charge_e": 2.72, "mean_born_charge_e": 5.16, "shift_against_O_pm_per_MV_per_cm": 0.51}, "Nb": {"coordination": 6.5, "bond_A": 2.043, "bader_charge_e": 2.88, "mean_born_charge_e": 6.19, "shift_against_O_pm_per_MV_per_cm": 0.64}, "O": {"coordination": 3.4, "bond_A": 2.123, "bader_charge_e": -1.35, "mean_born_charge_e": -2.57}}, "largest_shear_stress_that_the_held_shape_leaves_GPa": 0.3, "effective_polar_frequency_per_cm": 340, "ions'_part_of_the_permittivity_33": {"linear": 14.4, "between fields of ±1 MV/cm": 14.4}}}}, "changes": {"from": "HfO2, stress-free", "the polar phase's mean static permittivity": {"r²SCAN+rVV10": 0.9, "r²SCAN": 1.0, "PBEsol": 1.0, "LDA": 0.8, "HSE06": 1.1, "methods_agree_on_the_sign": "yes"}, "the polar phase's e33, in C/m²": {"r²SCAN+rVV10": -0.03, "r²SCAN": -0.07, "PBEsol": -0.04, "LDA": -0.02, "HSE06": -0.08, "methods_agree_on_the_sign": "yes"}, "the polar phase's d33 with its plane clamped, in pm/V": {"r²SCAN+rVV10": -0.2, "r²SCAN": -0.28, "PBEsol": -0.22, "LDA": -0.17, "HSE06": -0.33, "methods_agree_on_the_sign": "yes"}, "the tetragonal phase's mean static permittivity": {"r²SCAN+rVV10": -41.9, "r²SCAN": -83.3, "PBEsol": -46.3, "LDA": -20.2, "HSE06": -45.6, "methods_agree_on_the_sign": "yes"}, "the monoclinic phase's mean static permittivity": {"r²SCAN+rVV10": 1.0, "r²SCAN": 1.1, "PBEsol": 1.1, "LDA": 0.8, "HSE06": 1.1, "methods_agree_on_the_sign": "yes"}}, "r²SCAN+rVV10_structure_of_the_polar_phase": {"cell_A": [[10.467, 0.0, 0.0], [0.0, 10.027, 0.0], [0.0, 0.0, 10.091]], "fractional_positions": {"In": "0.9841 0.9939 0.9961; 0.4818 0.4971 0.4965", "Hf": "0.9827 0.9909 0.5012; 0.0161 0.7591 0.7502; 0.0151 0.7602 0.2499; 0.9848 0.4906 0.9998; 0.9851 0.4914 0.5001; 0.0176 0.2578 0.7474; 0.0178 0.2575 0.2491; 0.7659 0.9902 0.7514; 0.7680 0.9908 0.2495; 0.7360 0.7604 0.0034; 0.7330 0.7587 0.5011; 0.7669 0.4921 0.2493; 0.7320 0.2569 0.0027; 0.7356 0.2583 0.4996; 0.4842 0.9905 0.9986; 0.4851 0.9913 0.5029; 0.5137 0.7569 0.7476; 0.5167 0.7603 0.2493; 0.4835 0.4916 0.0020; 0.5156 0.2598 0.7498; 0.2654 0.9901 0.7510; 0.2634 0.9901 0.2469; 0.2332 0.7574 0.9991; 0.2327 0.7593 0.4991; 0.2676 0.4901 0.7500; 0.2662 0.4918 0.2500; 0.2326 0.2564 0.9998; 0.2353 0.2589 0.5005", "Nb": "0.7666 0.4901 0.7517; 0.5155 0.2595 0.2541", "O": "0.8650 0.8483 0.8714; 0.8813 0.8540 0.6245; 0.8674 0.8554 0.3760; 0.8773 0.8501 0.1281; 0.9322 0.5828 0.8124; 0.8132 0.5860 0.5758; 0.9327 0.5900 0.3205; 0.8149 0.5865 0.0672; 0.8602 0.3579 0.8715; 0.8850 0.3558 0.6251; 0.8658 0.3565 0.3748; 0.8839 0.3551 0.1237; 0.9306 0.0913 0.8080; 0.8132 0.0882 0.5669; 0.9316 0.0917 0.3217; 0.8117 0.0912 0.0727; 0.6171 0.8867 0.8745; 0.6319 0.8980 0.6252; 0.6177 0.8978 0.3751; 0.6319 0.8972 0.1244; 0.6884 0.6488 0.8147; 0.5677 0.6674 0.5700; 0.6837 0.6601 0.3202; 0.5678 0.6608 0.0675; 0.6187 0.3980 0.8751; 0.6456 0.3917 0.6326; 0.6138 0.3893 0.3736; 0.6311 0.3928 0.1282; 0.6792 0.1562 0.8264; 0.5659 0.1631 0.5683; 0.6800 0.1649 0.3136; 0.5610 0.1637 0.0760; 0.3669 0.8542 0.8747; 0.3830 0.8561 0.6257; 0.3673 0.8607 0.3745; 0.3851 0.8542 0.1236; 0.4350 0.5893 0.8211; 0.3113 0.5938 0.5742; 0.4310 0.5923 0.3077; 0.3142 0.5848 0.0657; 0.3687 0.3545 0.8772; 0.3813 0.3521 0.6266; 0.3692 0.3486 0.3695; 0.3874 0.3500 0.1282; 0.4346 0.0885 0.8175; 0.3162 0.0877 0.5660; 0.4390 0.0977 0.3138; 0.3156 0.0859 0.0656; 0.1199 0.8927 0.8739; 0.1320 0.8947 0.6252; 0.1153 0.8967 0.3751; 0.1378 0.8877 0.1287; 0.1808 0.6577 0.8195; 0.0626 0.6629 0.5669; 0.1828 0.6603 0.3197; 0.0635 0.6596 0.0678; 0.1153 0.3928 0.8750; 0.1334 0.3962 0.6245; 0.1181 0.3949 0.3752; 0.1345 0.3964 0.1245; 0.1847 0.1608 0.8178; 0.0667 0.1617 0.5670; 0.1858 0.1598 0.3187; 0.0691 0.1643 0.0725"}}, "notes_on_the_results": {"doubts": ["In every method the tetragonal cell has distorted with the cell's own period, and only 54% of the Hf and Zr that could have eight bonds keep them. That can halve its permittivity."]}, "run_times": ["one phase's search with PET-MAD, and its r²SCAN+rVV10 relaxations in our DFT code, 6 runs (96 atoms): 137 to 464 s each on 8 vCPUs (AMD EPYC).", "r²SCAN+rVV10 relaxations and responses to fields and strains, for 3 phases, in our DFT code (96 atoms): 221 s on one H200.", "the phases relaxed again in r²SCAN, in our DFT code, with steps from PET-MAD (96 atoms): 206 s on 8 vCPUs (AMD EPYC).", "r²SCAN relaxations and responses to fields and strains, for 3 phases, in our DFT code (96 atoms): 143 s on one H200.", "the phases relaxed again in PBEsol, in our DFT code, with steps from PET-MAD (96 atoms): 173 s on 8 vCPUs (AMD EPYC).", "PBEsol relaxations and responses to fields and strains, for 3 phases, in our DFT code (96 atoms): 111 s on one H200.", "the phases relaxed again in LDA, in our DFT code, with steps from PET-MAD (96 atoms): 147 s on 8 vCPUs (AMD EPYC).", "LDA relaxations and responses to fields and strains, for 3 phases, in our DFT code (96 atoms): 113 s on one H200.", "HSE06 relaxations and responses to fields and strains, for 3 phases, in our DFT code (96 atoms): 471 s on one H200."]}